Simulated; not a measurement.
{"series": "Ru(CH2CHCHCH2)(CO)3* → Ru(CH2CHCHCH)(CO)3* + H* on Ru(0001)", "what_changes": "the layer that covers the face", "about": "These values are gathered from the members' own records, and the series may have further members that aren't given here. A pair of members is compared in the methods that have both. The methods disagree on it if two put it in opposite orders, each by more than any stated margin, and it's otherwise too close to tell if one is within that margin. Signs are counted likewise. A percentage is null where the mean size is within the margin. Agreement between methods doesn't show that they're right.", "quantities": [{"quantity": "the top above the free molecule, in eV", "methods_and_checks": ["Plane-wave PAW DFT. rev-vdW-DF2 made the structures and vibrations, from starts that learned potentials proposed, and r²SCAN+rVV10, optB88-vdW and RPBE are single points on those structures. optB88-vdW is close kin to rev-vdW-DF2, so their agreement shows little. RPBE has no dispersion, so it binds large fragments too weakly, to the slab and to each other. A star marks what is adsorbed. Energies are electronic, with no zero-point energy unless they say so. PET-MAD ran with D3 dispersion. A covered cell keeps its whole layer, and no barrier to getting through that is counted. Against 15 barriers of small molecules on Ru, Rh, Ir and NiAl, derived from measurements (three are those of functionals that match molecular beams, one of them RPBE), the mean absolute error was 0.41 eV (46% of the mean size) in rev-vdW-DF2, 0.50 (55%) in r²SCAN+rVV10, 0.35 (39%) in optB88-vdW and 0.16 (18%) in RPBE. On average rev-vdW-DF2 put the 7 from the gas 0.56 eV (77%) too low, the 5 splittings on the surface 0.29 eV (31%) too low and the 3 recombinations 0.28 eV (22%) too high. In rev-vdW-DF2, 29 differences between them of over 0.2 eV (0.87 on average) were 58% off, and 86% had the right sign. So rev-vdW-DF2 missed our pass mark (0.2 eV and 25%, with differences under 50% off and 85% right in sign). RPBE met it. Trends between faces are barely tested. No measured case had a halogen, a precursor or a large ligand, or was on Mo or a silicide. That check is of clean faces. Among spectators only two values were checked, water's binding among O on Ru and CO's barrier to burning among O on Rh (with 0.44 of a layer, against the measured 0.5), and the mean absolute error was 0.18 eV (20% of the mean size) in rev-vdW-DF2, 0.33 (37%) in r²SCAN+rVV10, 0.18 (21%) in optB88-vdW and 0.27 (30%) in RPBE. These are too few for a pass."], "members": [{"member": "none", "rev-vdW-DF2": -3.93, "r²SCAN+rVV10": -4.58, "optB88-vdW": -3.66, "RPBE": -1.28}, {"member": "CH2CHCHCH2*, 3 in the cell, or 1.9 a nm²", "note": "Its own record lists doubts.", "rev-vdW-DF2": -3.71, "r²SCAN+rVV10": -4.3, "optB88-vdW": -3.54, "RPBE": -0.67}, {"member": "CO*, 12 in the cell, or 7.5 a nm²", "note": "Its own record lists doubts.", "rev-vdW-DF2": -2.27, "r²SCAN+rVV10": -2.82, "optB88-vdW": -1.86, "RPBE": 2.13}, {"member": "NH*, 12 in the cell, or 7.5 a nm²", "note": "Its own record lists doubts. ", "rev-vdW-DF2": -2.39, "r²SCAN+rVV10": -3.02, "optB88-vdW": -2.09, "RPBE": 0.97}, {"member": "H*, 16 in the cell, or 10.1 a nm²", "note": "Its own record lists doubts.", "rev-vdW-DF2": -2.85, "r²SCAN+rVV10": -3.42, "optB88-vdW": -2.59, "RPBE": -0.14}, {"member": "O*, 16 in the cell, or 10.1 a nm²", "note": "Its own record lists doubts.", "rev-vdW-DF2": -0.55, "r²SCAN+rVV10": -1.23, "optB88-vdW": -0.34, "RPBE": 2.59}], "agreement": {"margin": 0.05, "all methods but RPBE": {"on_each_member's_sign": {"agree": 6, "disagree": 0}, "on_each_pair's_order": {"agree": 15, "disagree": 0}}, "all methods": {"on_each_member's_sign": {"agree": 3, "disagree": 3}, "on_each_pair's_order": {"agree": 15, "disagree": 0}}, "r²SCAN+rVV10 against rev-vdW-DF2": {"on_each_member's_sign": {"agree": 6, "disagree": 0}, "on_each_pair's_order": {"agree": 15, "disagree": 0}, "mean_difference": -0.612, "mean_absolute_difference_as_percent_of_the_mean_size": 23.4, "mean_absolute_difference_in_changes_between_members_as_percent_of_their_mean_size": 4.3}, "optB88-vdW against rev-vdW-DF2": {"on_each_member's_sign": {"agree": 6, "disagree": 0}, "on_each_pair's_order": {"agree": 15, "disagree": 0}, "mean_difference": 0.27, "mean_absolute_difference_as_percent_of_the_mean_size": 10.3, "mean_absolute_difference_in_changes_between_members_as_percent_of_their_mean_size": 6.8}, "RPBE against rev-vdW-DF2": {"on_each_member's_sign": {"agree": 3, "disagree": 3}, "on_each_pair's_order": {"agree": 15, "disagree": 0}, "mean_difference": 3.22, "mean_absolute_difference_as_percent_of_the_mean_size": 122.9, "mean_absolute_difference_in_changes_between_members_as_percent_of_their_mean_size": 49.8}}}]}